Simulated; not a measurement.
{"material": "amorphous Ga₀.₈B₀.₂O₁.₀₉N₀.₂₇ on 4H-SiC", "family": "amorphous insulators on GaN and silicon carbide", "design": {"channel": "4H-SiC", "host": "Ga", "guest": "B", "share": 0.2, "nitrogen": 0.2}, "what": "one periodic stack of amorphous Ga₀.₈B₀.₂O₁.₀₉N₀.₂₇ and 4H-SiC(0001), with two interfaces", "formula": "Ga40B10C120H24N16O63Si120", "method": "Quenched from the melt with the learned potential PET-MAD, and partly relaxed in r²SCAN with the channel's inner planes held. The barriers use this stack's line-up, HSE06 edges for the channel, and dielectric-dependent PBE0 edges for the vibrating glass. The channel is two mirrored halves, whose backs are capped with hydrogen and face each other across a gap.", "check_against_measurements": {"summary": "Barriers for holes were compared with 18 photoemission values from three groups, mostly of simple oxides on GaN. A change of insulator within one group's values was 0.63 eV off, against 1.03 eV for predicting no change, but among the metal oxides alone it was hardly better than predicting no change. Barriers for electrons failed the same check (1.6 eV off, no better than no change), and oxynitrides, the interface's own dipole and the other properties are unchecked.", "properties": {"barrier for holes": {"bar": "missed, with an error in a change of 0.63 eV, where 0.5 was allowed and predicting no change gives 1.03", "least_change_taken_as_resolved": "0.65 eV"}}, "failed": {"barrier for electrons": "an error in a change of 1.63 eV, against a bar of 0.50 and 1.60 for predicting no change"}}, "known_limit": "Against 12 measured cases on GaN and SiC, ten of this method's conduction edges were within about 0.8 eV, as often high as low. MgO's was about 3 eV too low, and that of an oxide of Al and Ti 1.5 eV too high. So a change in the barrier for electrons between insulators was no better than predicting none.", "caveats": ["By our own rule, a cell is partly crystallised if its cations' strongest Bragg peak is over half a perfect crystal's. Glassy ones have 0.15 to 0.4 of it, and some lie between.", "The hybrid's gaps of these glasses can miss those of real films by about 2 eV either way. Silica's is 9.9 eV against a measured 8.9 (Afanas'ev and Stesmans, 2000), and MgO's barriers on GaN are 2.3 eV for holes and 0.1 for electrons, against a measured 1.2 and 2.8 (Supardan and colleagues, 2019)."], "quench_ps": 13.8, "partly_crystallised": false, "strongest_bragg_peak_of_the_cations": 0.149, "barriers_ev": {"electrons": -0.772, "holes": 1.962}, "r2scan_gap_at_one_k_point_ev": 1.615, "largest_force_left_ev_angstrom": 0.104, "structure_from_learned_potential": {"lattice_angstrom": [[9.228, 5.328, 0.0], [-9.228, 5.328, 0.0], [0.0, 0.0, 45.851]], "sites_fractional": [["Si", 0.9975, 0.4978, 0.5971], ["Si", 0.1715, 0.8352, 0.5976], ["Si", 0.0031, 0.0086, 0.5981], ["Si", 0.1714, 0.3383, 0.5962], ["Si", 0.3342, 0.6694, 0.5982], ["Si", 0.3379, 0.1689, 0.5972], ["Si", 0.502, 0.5095, 0.5986], ["Si", 0.6684, 0.8418, 0.599], ["Si", 0.5017, 0.009, 0.5975], ["Si", 0.6665, 0.3382, 0.5957], ["Si", 0.8414, 0.6759, 0.6008], ["Si", 0.8336, 0.17, 0.5963], ["C", 0.1665, 0.667, 0.5842], ["C", 0.3348, 0.0031, 0.5834], ["C", 0.1709, 0.1706, 0.5842], ["C", 0.3349, 0.5049, 0.5833], ["C", 0.5011, 0.8396, 0.5847], ["C", 0.4995, 0.3398, 0.5837], ["C", 0.6717, 0.6747, 0.586], ["C", 0.8356, 0.0043, 0.5838], ["C", 0.6695, 0.1716, 0.5829], ["C", 0.8341, 0.5063, 0.5843], ["C", 0.0051, 0.8414, 0.5851], ["C", 0.0022, 0.3335, 0.5835], ["Si", 0.1668, 0.6667, 0.543], ["Si", 0.3335, 0.0003, 0.5425], ["Si", 0.1675, 0.1669, 0.5428], ["Si", 0.3337, 0.5009, 0.5426], ["Si", 0.5002, 0.8344, 0.5433], ["Si", 0.4995, 0.3348, 0.5428], ["Si", 0.6678, 0.6681, 0.5439], ["Si", 0.8334, 0.0001, 0.5428], ["Si", 0.6671, 0.167, 0.5423], ["Si", 0.8333, 0.5018, 0.5431], ["Si", 0.0005, 0.8346, 0.5434], ["Si", 0.0003, 0.3332, 0.5424], ["C", 0.1667, 0.5, 0.5292], ["C", 0.3333, 0.8333, 0.5292], ["C", 0.1667, 1.0, 0.5292], ["C", 0.3333, 0.3333, 0.5292], ["C", 0.5, 0.6667, 0.5292], ["C", 0.5, 0.1667, 0.5292], ["C", 0.6667, 0.5, 0.5292], ["C", 0.8333, 0.8333, 0.5292], ["C", 0.6667, 1.0, 0.5292], ["C", 0.8333, 0.3333, 0.5292], ["C", 0.0, 0.6667, 0.5292], ["C", 0.0, 0.1667, 0.5292], ["Si", 0.1667, 0.5, 0.4879], ["Si", 0.3333, 0.8333, 0.4879], ["Si", 0.1667, 1.0, 0.4879], ["Si", 0.3333, 0.3333, 0.4879], ["Si", 0.5, 0.6667, 0.4879], ["Si", 0.5, 0.1667, 0.4879], ["Si", 0.6667, 0.5, 0.4879], ["Si", 0.8333, 0.8333, 0.4879], ["Si", 0.6667, 1.0, 0.4879], ["Si", 0.8333, 0.3333, 0.4879], ["Si", 0.0, 0.6667, 0.4879], ["Si", 0.0, 0.1667, 0.4879], ["C", 0.1667, 0.6667, 0.4741], ["C", 0.3333, 0.0, 0.4741], ["C", 0.1667, 0.1667, 0.4741], ["C", 0.3333, 0.5, 0.4741], ["C", 0.5, 0.8333, 0.4741], ["C", 0.5, 0.3333, 0.4741], ["C", 0.6667, 0.6667, 0.4741], ["C", 0.8333, 0.0, 0.4741], ["C", 0.6667, 0.1667, 0.4741], ["C", 0.8333, 0.5, 0.4741], ["C", 0.0, 0.8333, 0.4741], ["C", 0.0, 0.3333, 0.4741], ["Si", 0.1667, 0.6667, 0.4329], ["Si", 0.3333, 0.0, 0.4329], ["Si", 0.1667, 0.1667, 0.4329], ["Si", 0.3333, 0.5, 0.4329], ["Si", 0.5, 0.8333, 0.4329], ["Si", 0.5, 0.3333, 0.4329], ["Si", 0.6667, 0.6667, 0.4329], ["Si", 0.8333, 0.0, 0.4329], ["Si", 0.6667, 0.1667, 0.4329], ["Si", 0.8333, 0.5, 0.4329], ["Si", 0.0, 0.8333, 0.4329], ["Si", 0.0, 0.3333, 0.4329], ["C", 1.0, 0.5, 0.4193], ["C", 0.1667, 0.8333, 0.4193], ["C", 0.0, 0.0, 0.4193], ["C", 0.1667, 0.3333, 0.4193], ["C", 0.3333, 0.6667, 0.4193], ["C", 0.3333, 0.1667, 0.4193], ["C", 0.5, 0.5, 0.4193], ["C", 0.6667, 0.8333, 0.4193], ["C", 0.5, 1.0, 0.4193], ["C", 0.6667, 0.3333, 0.4193], ["C", 0.8333, 0.6667, 0.4193], ["C", 0.8333, 0.1667, 0.4193], ["Si", 1.0, 0.5, 0.378], ["Si", 0.1667, 0.8333, 0.378], ["Si", 0.0, 0.0, 0.378], ["Si", 0.1667, 0.3333, 0.378], ["Si", 0.3333, 0.6667, 0.378], ["Si", 0.3333, 0.1667, 0.378], ["Si", 0.5, 0.5, 0.378], ["Si", 0.6667, 0.8333, 0.378], ["Si", 0.5, 1.0, 0.378], ["Si", 0.6667, 0.3333, 0.378], ["Si", 0.8333, 0.6667, 0.378], ["Si", 0.8333, 0.1667, 0.378], ["C", 0.1667, 0.6667, 0.3643], ["C", 0.3333, 0.0, 0.3643], ["C", 0.1667, 0.1667, 0.3643], ["C", 0.3333, 0.5, 0.3643], ["C", 0.5, 0.8333, 0.3643], ["C", 0.5, 0.3333, 0.3643], ["C", 0.6667, 0.6667, 0.3643], ["C", 0.8333, 0.0, 0.3643], ["C", 0.6667, 0.1667, 0.3643], ["C", 0.8333, 0.5, 0.3643], ["C", 0.0, 0.8333, 0.3643], ["C", 0.0, 0.3333, 0.3643], ["H", 0.1667, 0.6667, 0.3409], ["H", 0.3333, 0.0, 0.3409], ["H", 0.1667, 0.1667, 0.3409], ["H", 0.3333, 0.5, 0.3409], ["H", 0.5, 0.8333, 0.3409], ["H", 0.5, 0.3333, 0.3409], ["H", 0.6667, 0.6667, 0.3409], ["H", 0.8333, 0.0, 0.3409], ["H", 0.6667, 0.1667, 0.3409], ["H", 0.8333, 0.5, 0.3409], ["H", 0.0, 0.8333, 0.3409], ["H", 0.0, 0.3333, 0.3409], ["Si", 0.9956, 0.4996, 0.9994], ["Si", 0.1624, 0.8333, 0.9996], ["Si", 0.9956, 0.999, 0.9997], ["Si", 0.1676, 0.3364, 0.9985], ["Si", 0.326, 0.6664, 0.9989], ["Si", 0.3285, 0.1675, 0.9987], ["Si", 0.5, 0.5022, 0.0014], ["Si", 0.6607, 0.8335, 0.9983], ["Si", 0.5062, 0.0058, 0.9993], ["Si", 0.6652, 0.3371, 0.9997], ["Si", 0.831, 0.6684, 0.0014], ["Si", 0.8317, 0.1683, 0.0013], ["C", 0.1628, 0.6671, 0.0137], ["C", 0.3344, 0.0018, 0.0115], ["C", 0.1635, 0.1674, 0.013], ["C", 0.3325, 0.5029, 0.0134], ["C", 0.4958, 0.8343, 0.0128], ["C", 0.4963, 0.3327, 0.0136], ["C", 0.665, 0.67, 0.014], ["C", 0.8286, 0.999, 0.0133], ["C", 0.6662, 0.171, 0.0141], ["C", 0.8308, 0.5013, 0.0141], ["C", 0.9984, 0.8346, 0.0142], ["C", 0.9996, 0.3342, 0.013], ["Si", 0.1661, 0.6667, 0.0546], ["Si", 0.3338, 0.0003, 0.0541], ["Si", 0.1662, 0.1671, 0.0544], ["Si", 0.333, 0.5006, 0.0547], ["Si", 0.4992, 0.8334, 0.0544], ["Si", 0.4991, 0.3328, 0.0548], ["Si", 0.6664, 0.6677, 0.055], ["Si", 0.8323, 0.9994, 0.0546], ["Si", 0.6663, 0.1674, 0.0551], ["Si", 0.8331, 0.5002, 0.0549], ["Si", 0.9998, 0.8334, 0.055], ["Si", 0.0004, 0.3336, 0.0545], ["C", 0.1667, 0.5, 0.0685], ["C", 0.3333, 0.8333, 0.0685], ["C", 0.1667, 1.0, 0.0685], ["C", 0.3333, 0.3333, 0.0685], ["C", 0.5, 0.6667, 0.0685], ["C", 0.5, 0.1667, 0.0685], ["C", 0.6667, 0.5, 0.0685], ["C", 0.8333, 0.8333, 0.0685], ["C", 0.6667, 1.0, 0.0685], ["C", 0.8333, 0.3333, 0.0685], ["C", 0.0, 0.6667, 0.0685], ["C", 0.0, 0.1667, 0.0685], ["Si", 0.1667, 0.5, 0.1098], ["Si", 0.3333, 0.8333, 0.1098], ["Si", 0.1667, 1.0, 0.1098], ["Si", 0.3333, 0.3333, 0.1098], ["Si", 0.5, 0.6667, 0.1098], ["Si", 0.5, 0.1667, 0.1098], ["Si", 0.6667, 0.5, 0.1098], ["Si", 0.8333, 0.8333, 0.1098], ["Si", 0.6667, 1.0, 0.1098], ["Si", 0.8333, 0.3333, 0.1098], ["Si", 0.0, 0.6667, 0.1098], ["Si", 0.0, 0.1667, 0.1098], ["C", 0.1667, 0.6667, 0.1236], ["C", 0.3333, 0.0, 0.1236], ["C", 0.1667, 0.1667, 0.1236], ["C", 0.3333, 0.5, 0.1236], ["C", 0.5, 0.8333, 0.1236], ["C", 0.5, 0.3333, 0.1236], ["C", 0.6667, 0.6667, 0.1236], ["C", 0.8333, 0.0, 0.1236], ["C", 0.6667, 0.1667, 0.1236], ["C", 0.8333, 0.5, 0.1236], ["C", 0.0, 0.8333, 0.1236], ["C", 0.0, 0.3333, 0.1236], ["Si", 0.1667, 0.6667, 0.1648], ["Si", 0.3333, 0.0, 0.1648], ["Si", 0.1667, 0.1667, 0.1648], ["Si", 0.3333, 0.5, 0.1648], ["Si", 0.5, 0.8333, 0.1648], ["Si", 0.5, 0.3333, 0.1648], ["Si", 0.6667, 0.6667, 0.1648], ["Si", 0.8333, 0.0, 0.1648], ["Si", 0.6667, 0.1667, 0.1648], ["Si", 0.8333, 0.5, 0.1648], ["Si", 0.0, 0.8333, 0.1648], ["Si", 0.0, 0.3333, 0.1648], ["C", 1.0, 0.5, 0.1784], ["C", 0.1667, 0.8333, 0.1784], ["C", 0.0, 0.0, 0.1784], ["C", 0.1667, 0.3333, 0.1784], ["C", 0.3333, 0.6667, 0.1784], ["C", 0.3333, 0.1667, 0.1784], ["C", 0.5, 0.5, 0.1784], ["C", 0.6667, 0.8333, 0.1784], ["C", 0.5, 1.0, 0.1784], ["C", 0.6667, 0.3333, 0.1784], ["C", 0.8333, 0.6667, 0.1784], ["C", 0.8333, 0.1667, 0.1784], ["Si", 1.0, 0.5, 0.2197], ["Si", 0.1667, 0.8333, 0.2197], ["Si", 0.0, 0.0, 0.2197], ["Si", 0.1667, 0.3333, 0.2197], ["Si", 0.3333, 0.6667, 0.2197], ["Si", 0.3333, 0.1667, 0.2197], ["Si", 0.5, 0.5, 0.2197], ["Si", 0.6667, 0.8333, 0.2197], ["Si", 0.5, 1.0, 0.2197], ["Si", 0.6667, 0.3333, 0.2197], ["Si", 0.8333, 0.6667, 0.2197], ["Si", 0.8333, 0.1667, 0.2197], ["C", 0.1667, 0.6667, 0.2334], ["C", 0.3333, 0.0, 0.2334], ["C", 0.1667, 0.1667, 0.2334], ["C", 0.3333, 0.5, 0.2334], ["C", 0.5, 0.8333, 0.2334], ["C", 0.5, 0.3333, 0.2334], ["C", 0.6667, 0.6667, 0.2334], ["C", 0.8333, 0.0, 0.2334], ["C", 0.6667, 0.1667, 0.2334], ["C", 0.8333, 0.5, 0.2334], ["C", 0.0, 0.8333, 0.2334], ["C", 0.0, 0.3333, 0.2334], ["H", 0.1667, 0.6667, 0.2567], ["H", 0.3333, 0.0, 0.2567], ["H", 0.1667, 0.1667, 0.2567], ["H", 0.3333, 0.5, 0.2567], ["H", 0.5, 0.8333, 0.2567], ["H", 0.5, 0.3333, 0.2567], ["H", 0.6667, 0.6667, 0.2567], ["H", 0.8333, 0.0, 0.2567], ["H", 0.6667, 0.1667, 0.2567], ["H", 0.8333, 0.5, 0.2567], ["H", 0.0, 0.8333, 0.2567], ["H", 0.0, 0.3333, 0.2567], ["N", 0.3464, 0.6641, 0.6352], ["Ga", 0.0109, 0.006, 0.8202], ["O", 0.4887, 0.095, 0.736], ["Ga", 0.239, 0.2264, 0.7669], ["O", 0.2654, 0.8465, 0.8542], ["O", 0.1921, 0.8327, 0.6332], ["O", 0.6745, 0.0351, 0.6927], ["O", 0.227, 0.3775, 0.7485], ["Ga", 0.3071, 0.722, 0.8787], ["O", 0.2968, 0.5908, 0.7786], ["O", 0.3388, 0.3122, 0.9222], ["O", 0.629, 0.3748, 0.8541], ["Ga", 0.1355, 0.658, 0.9451], ["O", 0.9856, 0.985, 0.9646], ["Ga", 0.1207, 0.9303, 0.7232], ["Ga", 0.4834, 0.3305, 0.8919], ["O", 0.171, 0.3253, 0.6332], ["Ga", 0.3507, 0.3344, 0.6502], ["N", 0.2118, 0.1359, 0.7278], ["O", 0.991, 0.1507, 0.886], ["O", 0.8285, 0.8412, 0.9149], ["N", 0.8631, 0.0607, 0.8227], ["O", 0.3393, 0.3683, 0.689], ["O", 0.3611, 0.1149, 0.8157], ["O", 0.981, 0.6907, 0.9217], ["Ga", 0.6756, 0.5011, 0.9455], ["O", 0.4657, 0.6526, 0.6781], ["Ga", 0.9121, 0.558, 0.6573], ["O", 0.994, 0.5016, 0.9643], ["O", 0.3595, 0.8866, 0.6845], ["O", 0.3373, 0.6086, 0.855], ["Ga", 0.648, 0.0051, 0.6523], ["O", 0.6655, 0.3459, 0.9642], ["O", 0.3177, 0.1611, 0.9631], ["O", 0.6716, 0.8631, 0.6345], ["O", 0.0045, 0.0282, 0.6347], ["O", 0.8298, 0.1627, 0.6335], ["Ga", 0.5276, 0.5445, 0.7002], ["Ga", 0.5443, 0.0451, 0.8951], ["N", 0.5956, 0.0667, 0.8528], ["B", 0.2737, 0.1759, 0.9362], ["O", 0.9156, 0.1055, 0.7502], ["O", 0.5023, 0.8358, 0.7443], ["B", 0.769, 0.8047, 0.7029], ["Ga", 0.9458, 0.2098, 0.8516], ["Ga", 0.1526, 0.1117, 0.8836], ["O", 0.6437, 0.3199, 0.6307], ["Ga", 0.4967, 0.9589, 0.7135], ["O", 0.438, 0.4491, 0.813], ["Ga", 0.071, 0.7893, 0.8419], ["Ga", 0.2434, 0.7039, 0.663], ["N", 0.954, 0.6479, 0.8681], ["Ga", 0.1724, 0.2776, 0.7118], ["O", 0.0787, 0.9722, 0.8552], ["B", 0.6379, 0.3443, 0.6877], ["O", 0.5477, 0.022, 0.9625], ["O", 0.532, 0.2114, 0.6756], ["Ga", 0.64, 0.6968, 0.8969], ["Ga", 0.8231, 0.0031, 0.9046], ["O", 0.1442, 0.8236, 0.9638], ["O", 0.9842, 0.8315, 0.8083], ["Ga", 0.672, 0.9382, 0.8388], ["O", 0.1842, 0.3471, 0.9633], ["Ga", 0.0351, 0.4693, 0.707], ["Ga", 0.3289, 0.2686, 0.8253], ["Ga", 0.9664, 0.8354, 0.942], ["O", 0.4619, 0.6359, 0.916], ["B", 0.0202, 0.6585, 0.8957], ["O", 0.2215, 0.9215, 0.7596], ["O", 0.728, 0.6725, 0.6939], ["Ga", 0.9579, 0.1876, 0.7861], ["Ga", 0.9552, 0.8648, 0.6589], ["O", 0.4447, 0.9465, 0.7961], ["B", 0.2426, 0.5167, 0.7531], ["N", 0.6453, 0.5142, 0.9057], ["O", 0.0828, 0.6658, 0.8072], ["O", 0.8213, 0.668, 0.9652], ["O", 0.6442, 0.8335, 0.9626], ["Ga", 0.7545, 0.5594, 0.8692], ["Ga", 0.4789, 0.7896, 0.9406], ["N", 0.8716, 0.6908, 0.6377], ["O", 0.9804, 0.4693, 0.6314], ["Ga", 0.9998, 0.2213, 0.6534], ["O", 0.3157, 0.2625, 0.866], ["Ga", 0.4321, 0.7765, 0.7841], ["O", 0.4859, 0.1696, 0.9027], ["O", 0.5779, 0.3913, 0.7099], ["N", 0.4824, 0.5175, 0.6357], ["O", 0.1282, 0.9347, 0.6816], ["O", 0.7064, 0.8457, 0.7248], ["Ga", 0.4823, 0.6027, 0.8351], ["B", 0.9304, 0.6135, 0.7331], ["Ga", 0.4128, 0.9966, 0.8342], ["O", 0.1955, 0.5625, 0.7306], ["O", 0.7035, 0.0752, 0.9206], ["N", 0.9155, 0.3626, 0.8475], ["O", 0.774, 0.4118, 0.68], ["B", 0.5288, 0.1954, 0.6437], ["O", 0.5579, 0.7828, 0.8138], ["B", 0.568, 0.756, 0.7353], ["O", 0.6771, 0.8894, 0.8779], ["Ga", 0.2974, 0.9882, 0.6587], ["Ga", 0.3962, 0.0675, 0.7752], ["N", 0.3619, 0.1709, 0.636], ["Ga", 0.7142, 0.2701, 0.8488], ["Ga", 0.0579, 0.7747, 0.7777], ["O", 0.511, 0.5056, 0.9652], ["O", 0.138, 0.634, 0.9015], ["O", 0.4275, 0.2558, 0.7669], ["N", 0.9673, 0.7501, 0.7401], ["Ga", 0.8483, 0.078, 0.7134], ["O", 0.4222, 0.859, 0.9073], ["N", 0.002, 0.2597, 0.6939], ["Ga", 0.0063, 0.4752, 0.8142], ["O", 0.8141, 0.1606, 0.9654], ["O", 0.5058, 0.6131, 0.7362], ["B", 0.4388, 0.6179, 0.6494], ["O", 0.9766, 0.3641, 0.7835], ["Ga", 0.3485, 0.4786, 0.943], ["B", 0.6886, 0.0901, 0.9508], ["O", 0.1713, 0.0585, 0.9202], ["N", 0.3104, 0.6589, 0.9607], ["O", 0.8806, 0.9301, 0.6904], ["N", 0.1384, 0.186, 0.802], ["N", 0.0714, 0.6187, 0.6823], ["O", 0.6516, 0.6524, 0.8569], ["N", 0.5102, 0.0448, 0.6351], ["Ga", 0.4263, 0.2265, 0.7262], ["O", 0.8966, 0.4817, 0.7326]]}, "structure_after_r2scan": {"lattice_angstrom": [[9.228, 5.328, 0.0], [-9.228, 5.328, 0.0], [0.0, 0.0, 45.851]], "sites_fractional": [["Si", 0.9974, 0.4947, 0.5972], ["Si", 0.1711, 0.8304, 0.5977], ["Si", 0.0021, 0.0043, 0.5981], ["Si", 0.1701, 0.3346, 0.5964], ["Si", 0.3336, 0.6651, 0.5984], ["Si", 0.3375, 0.1648, 0.5972], ["Si", 0.5011, 0.505, 0.5986], ["Si", 0.6677, 0.8375, 0.5991], ["Si", 0.501, 0.0044, 0.5974], ["Si", 0.666, 0.3346, 0.596], ["Si", 0.8411, 0.6708, 0.6011], ["Si", 0.8333, 0.167, 0.5966], ["C", 0.166, 0.6633, 0.5842], ["C", 0.334, 0.9991, 0.5834], ["C", 0.1701, 0.1671, 0.5844], ["C", 0.3343, 0.5011, 0.5834], ["C", 0.5003, 0.8356, 0.5848], ["C", 0.4995, 0.3362, 0.5838], ["C", 0.6714, 0.6709, 0.5862], ["C", 0.835, 0.0011, 0.5841], ["C", 0.6691, 0.1683, 0.5832], ["C", 0.8335, 0.5023, 0.5844], ["C", 0.0047, 0.8376, 0.5855], ["C", 0.0017, 0.3306, 0.5837], ["Si", 0.1667, 0.666, 0.543], ["Si", 0.3333, 0.9996, 0.5425], ["Si", 0.1674, 0.1664, 0.5428], ["Si", 0.3334, 0.5002, 0.5427], ["Si", 0.4999, 0.8337, 0.5433], ["Si", 0.4995, 0.3343, 0.5428], ["Si", 0.6678, 0.6674, 0.5439], ["Si", 0.8334, 0.9997, 0.5428], ["Si", 0.6672, 0.1665, 0.5424], ["Si", 0.833, 0.501, 0.5431], ["Si", 0.0005, 0.8341, 0.5435], ["Si", 0.0003, 0.3327, 0.5425], ["C", 0.1667, 0.5, 0.5292], ["C", 0.3333, 0.8333, 0.5292], ["C", 0.1667, 1.0, 0.5292], ["C", 0.3333, 0.3333, 0.5292], ["C", 0.5, 0.6667, 0.5292], ["C", 0.5, 0.1667, 0.5292], ["C", 0.6667, 0.5, 0.5292], ["C", 0.8333, 0.8333, 0.5292], ["C", 0.6667, 1.0, 0.5292], ["C", 0.8333, 0.3333, 0.5292], ["C", 0.0, 0.6667, 0.5292], ["C", 0.0, 0.1667, 0.5292], ["Si", 0.1667, 0.5, 0.4879], ["Si", 0.3333, 0.8333, 0.4879], ["Si", 0.1667, 1.0, 0.4879], ["Si", 0.3333, 0.3333, 0.4879], ["Si", 0.5, 0.6667, 0.4879], ["Si", 0.5, 0.1667, 0.4879], ["Si", 0.6667, 0.5, 0.4879], ["Si", 0.8333, 0.8333, 0.4879], ["Si", 0.6667, 1.0, 0.4879], ["Si", 0.8333, 0.3333, 0.4879], ["Si", 0.0, 0.6667, 0.4879], ["Si", 0.0, 0.1667, 0.4879], ["C", 0.1667, 0.6667, 0.4741], ["C", 0.3333, 0.0, 0.4741], ["C", 0.1667, 0.1667, 0.4741], ["C", 0.3333, 0.5, 0.4741], ["C", 0.5, 0.8333, 0.4741], ["C", 0.5, 0.3333, 0.4741], ["C", 0.6667, 0.6667, 0.4741], ["C", 0.8333, 0.0, 0.4741], ["C", 0.6667, 0.1667, 0.4741], ["C", 0.8333, 0.5, 0.4741], ["C", 0.0, 0.8333, 0.4741], ["C", 0.0, 0.3333, 0.4741], ["Si", 0.1667, 0.6667, 0.4329], ["Si", 0.3333, 0.0, 0.4329], ["Si", 0.1667, 0.1667, 0.4329], ["Si", 0.3333, 0.5, 0.4329], ["Si", 0.5, 0.8333, 0.4329], ["Si", 0.5, 0.3333, 0.4329], ["Si", 0.6667, 0.6667, 0.4329], ["Si", 0.8333, 0.0, 0.4329], ["Si", 0.6667, 0.1667, 0.4329], ["Si", 0.8333, 0.5, 0.4329], ["Si", 0.0, 0.8333, 0.4329], ["Si", 0.0, 0.3333, 0.4329], ["C", 1.0, 0.5, 0.4193], ["C", 0.1667, 0.8333, 0.4193], ["C", 0.0, 0.0, 0.4193], ["C", 0.1667, 0.3333, 0.4193], ["C", 0.3333, 0.6667, 0.4193], ["C", 0.3333, 0.1667, 0.4193], ["C", 0.5, 0.5, 0.4193], ["C", 0.6667, 0.8333, 0.4193], ["C", 0.5, 1.0, 0.4193], ["C", 0.6667, 0.3333, 0.4193], ["C", 0.8333, 0.6667, 0.4193], ["C", 0.8333, 0.1667, 0.4193], ["Si", 1.0, 0.5, 0.378], ["Si", 0.1667, 0.8333, 0.378], ["Si", 0.0, 0.0, 0.378], ["Si", 0.1667, 0.3333, 0.378], ["Si", 0.3333, 0.6667, 0.378], ["Si", 0.3333, 0.1667, 0.378], ["Si", 0.5, 0.5, 0.378], ["Si", 0.6667, 0.8333, 0.378], ["Si", 0.5, 1.0, 0.378], ["Si", 0.6667, 0.3333, 0.378], ["Si", 0.8333, 0.6667, 0.378], ["Si", 0.8333, 0.1667, 0.378], ["C", 0.1667, 0.6667, 0.3643], ["C", 0.3333, 0.0, 0.3643], ["C", 0.1667, 0.1667, 0.3643], ["C", 0.3333, 0.5, 0.3643], ["C", 0.5, 0.8333, 0.3643], ["C", 0.5, 0.3333, 0.3643], ["C", 0.6667, 0.6667, 0.3643], ["C", 0.8333, 0.0, 0.3643], ["C", 0.6667, 0.1667, 0.3643], ["C", 0.8333, 0.5, 0.3643], ["C", 0.0, 0.8333, 0.3643], ["C", 0.0, 0.3333, 0.3643], ["H", 0.1667, 0.6667, 0.3409], ["H", 0.3333, 0.0, 0.3409], ["H", 0.1667, 0.1667, 0.3409], ["H", 0.3333, 0.5, 0.3409], ["H", 0.5, 0.8333, 0.3409], ["H", 0.5, 0.3333, 0.3409], ["H", 0.6667, 0.6667, 0.3409], ["H", 0.8333, 0.0, 0.3409], ["H", 0.6667, 0.1667, 0.3409], ["H", 0.8333, 0.5, 0.3409], ["H", 0.0, 0.8333, 0.3409], ["H", 0.0, 0.3333, 0.3409], ["Si", 0.9957, 0.4969, 0.9997], ["Si", 0.1626, 0.8306, 1.0], ["Si", 0.9955, 0.996, 0.9995], ["Si", 0.1677, 0.3331, 0.9987], ["Si", 0.3268, 0.6635, 0.9992], ["Si", 0.3286, 0.1641, 0.9993], ["Si", 0.5004, 0.499, 0.0016], ["Si", 0.6617, 0.8309, 0.9985], ["Si", 0.5065, 0.003, 0.9994], ["Si", 0.6651, 0.3336, 0.0002], ["Si", 0.8314, 0.6651, 0.0015], ["Si", 0.8321, 0.166, 0.0013], ["C", 0.1634, 0.6648, 0.0138], ["C", 0.3347, 0.999, 0.0117], ["C", 0.1633, 0.1644, 0.013], ["C", 0.333, 0.5002, 0.0134], ["C", 0.4964, 0.8319, 0.0128], ["C", 0.4962, 0.3299, 0.0137], ["C", 0.6656, 0.6674, 0.0139], ["C", 0.8294, 0.9972, 0.0132], ["C", 0.6665, 0.1683, 0.0142], ["C", 0.831, 0.4986, 0.0142], ["C", 0.9984, 0.8322, 0.0142], ["C", 1.0, 0.3318, 0.013], ["Si", 0.1661, 0.6663, 0.0547], ["Si", 0.334, 0.9996, 0.0542], ["Si", 0.1659, 0.1664, 0.0544], ["Si", 0.3331, 0.5, 0.0547], ["Si", 0.4992, 0.8329, 0.0544], ["Si", 0.499, 0.3323, 0.0549], ["Si", 0.6665, 0.6673, 0.055], ["Si", 0.8325, 0.999, 0.0546], ["Si", 0.6663, 0.167, 0.0551], ["Si", 0.8331, 0.4997, 0.055], ["Si", 0.9997, 0.833, 0.055], ["Si", 0.0003, 0.333, 0.0545], ["C", 0.1667, 0.5, 0.0685], ["C", 0.3333, 0.8333, 0.0685], ["C", 0.1667, 1.0, 0.0685], ["C", 0.3333, 0.3333, 0.0685], ["C", 0.5, 0.6667, 0.0685], ["C", 0.5, 0.1667, 0.0685], ["C", 0.6667, 0.5, 0.0685], ["C", 0.8333, 0.8333, 0.0685], ["C", 0.6667, 1.0, 0.0685], ["C", 0.8333, 0.3333, 0.0685], ["C", 0.0, 0.6667, 0.0685], ["C", 0.0, 0.1667, 0.0685], ["Si", 0.1667, 0.5, 0.1098], ["Si", 0.3333, 0.8333, 0.1098], ["Si", 0.1667, 1.0, 0.1098], ["Si", 0.3333, 0.3333, 0.1098], ["Si", 0.5, 0.6667, 0.1098], ["Si", 0.5, 0.1667, 0.1098], ["Si", 0.6667, 0.5, 0.1098], ["Si", 0.8333, 0.8333, 0.1098], ["Si", 0.6667, 1.0, 0.1098], ["Si", 0.8333, 0.3333, 0.1098], ["Si", 0.0, 0.6667, 0.1098], ["Si", 0.0, 0.1667, 0.1098], ["C", 0.1667, 0.6667, 0.1236], ["C", 0.3333, 0.0, 0.1236], ["C", 0.1667, 0.1667, 0.1236], ["C", 0.3333, 0.5, 0.1236], ["C", 0.5, 0.8333, 0.1236], ["C", 0.5, 0.3333, 0.1236], ["C", 0.6667, 0.6667, 0.1236], ["C", 0.8333, 0.0, 0.1236], ["C", 0.6667, 0.1667, 0.1236], ["C", 0.8333, 0.5, 0.1236], ["C", 0.0, 0.8333, 0.1236], ["C", 0.0, 0.3333, 0.1236], ["Si", 0.1667, 0.6667, 0.1648], ["Si", 0.3333, 0.0, 0.1648], ["Si", 0.1667, 0.1667, 0.1648], ["Si", 0.3333, 0.5, 0.1648], ["Si", 0.5, 0.8333, 0.1648], ["Si", 0.5, 0.3333, 0.1648], ["Si", 0.6667, 0.6667, 0.1648], ["Si", 0.8333, 0.0, 0.1648], ["Si", 0.6667, 0.1667, 0.1648], ["Si", 0.8333, 0.5, 0.1648], ["Si", 0.0, 0.8333, 0.1648], ["Si", 0.0, 0.3333, 0.1648], ["C", 1.0, 0.5, 0.1784], ["C", 0.1667, 0.8333, 0.1784], ["C", 0.0, 0.0, 0.1784], ["C", 0.1667, 0.3333, 0.1784], ["C", 0.3333, 0.6667, 0.1784], ["C", 0.3333, 0.1667, 0.1784], ["C", 0.5, 0.5, 0.1784], ["C", 0.6667, 0.8333, 0.1784], ["C", 0.5, 1.0, 0.1784], ["C", 0.6667, 0.3333, 0.1784], ["C", 0.8333, 0.6667, 0.1784], ["C", 0.8333, 0.1667, 0.1784], ["Si", 1.0, 0.5, 0.2197], ["Si", 0.1667, 0.8333, 0.2197], ["Si", 0.0, 0.0, 0.2197], ["Si", 0.1667, 0.3333, 0.2197], ["Si", 0.3333, 0.6667, 0.2197], ["Si", 0.3333, 0.1667, 0.2197], ["Si", 0.5, 0.5, 0.2197], ["Si", 0.6667, 0.8333, 0.2197], ["Si", 0.5, 1.0, 0.2197], ["Si", 0.6667, 0.3333, 0.2197], ["Si", 0.8333, 0.6667, 0.2197], ["Si", 0.8333, 0.1667, 0.2197], ["C", 0.1667, 0.6667, 0.2334], ["C", 0.3333, 0.0, 0.2334], ["C", 0.1667, 0.1667, 0.2334], ["C", 0.3333, 0.5, 0.2334], ["C", 0.5, 0.8333, 0.2334], ["C", 0.5, 0.3333, 0.2334], ["C", 0.6667, 0.6667, 0.2334], ["C", 0.8333, 0.0, 0.2334], ["C", 0.6667, 0.1667, 0.2334], ["C", 0.8333, 0.5, 0.2334], ["C", 0.0, 0.8333, 0.2334], ["C", 0.0, 0.3333, 0.2334], ["H", 0.1667, 0.6667, 0.2567], ["H", 0.3333, 0.0, 0.2567], ["H", 0.1667, 0.1667, 0.2567], ["H", 0.3333, 0.5, 0.2567], ["H", 0.5, 0.8333, 0.2567], ["H", 0.5, 0.3333, 0.2567], ["H", 0.6667, 0.6667, 0.2567], ["H", 0.8333, 0.0, 0.2567], ["H", 0.6667, 0.1667, 0.2567], ["H", 0.8333, 0.5, 0.2567], ["H", 0.0, 0.8333, 0.2567], ["H", 0.0, 0.3333, 0.2567], ["N", 0.3445, 0.6563, 0.6357], ["Ga", 0.0133, 0.9825, 0.821], ["O", 0.4882, 0.0732, 0.7363], ["Ga", 0.2396, 0.206, 0.7675], ["O", 0.2677, 0.8208, 0.8532], ["O", 0.1936, 0.8253, 0.6334], ["O", 0.6753, 0.0179, 0.6929], ["O", 0.2249, 0.355, 0.749], ["Ga", 0.3105, 0.7013, 0.8793], ["O", 0.2926, 0.5676, 0.7794], ["O", 0.3396, 0.3005, 0.9224], ["O", 0.6347, 0.3582, 0.8544], ["Ga", 0.1385, 0.6516, 0.9455], ["O", 0.9848, 0.9784, 0.9644], ["Ga", 0.1222, 0.9106, 0.7229], ["Ga", 0.4845, 0.3156, 0.8928], ["O", 0.1694, 0.3184, 0.6335], ["Ga", 0.3486, 0.3264, 0.6498], ["N", 0.2124, 0.1162, 0.7285], ["O", 0.9908, 0.1286, 0.8856], ["O", 0.8316, 0.8261, 0.9153], ["N", 0.8639, 0.0355, 0.8229], ["O", 0.3371, 0.3518, 0.6891], ["O", 0.3634, 0.0937, 0.8162], ["O", 0.9915, 0.6854, 0.9212], ["Ga", 0.6762, 0.4948, 0.9462], ["O", 0.4591, 0.6365, 0.6789], ["Ga", 0.9088, 0.5463, 0.6578], ["O", 0.9946, 0.4978, 0.9645], ["O", 0.3588, 0.8726, 0.6851], ["O", 0.3399, 0.5848, 0.8563], ["Ga", 0.6477, 0.999, 0.6522], ["O", 0.6644, 0.3394, 0.9647], ["O", 0.3175, 0.1533, 0.9638], ["O", 0.6691, 0.8558, 0.6347], ["O", 0.0032, 0.0211, 0.6353], ["O", 0.8292, 0.1571, 0.6339], ["Ga", 0.5226, 0.5262, 0.7], ["Ga", 0.5469, 0.0309, 0.8949], ["N", 0.5991, 0.0488, 0.8528], ["B", 0.2746, 0.165, 0.9368], ["O", 0.9134, 0.0755, 0.7503], ["O", 0.501, 0.8144, 0.7446], ["B", 0.7674, 0.7823, 0.7029], ["Ga", 0.9485, 0.1877, 0.851], ["Ga", 0.1537, 0.0911, 0.8839], ["O", 0.6434, 0.3152, 0.6311], ["Ga", 0.4972, 0.9383, 0.7136], ["O", 0.4372, 0.427, 0.8134], ["Ga", 0.0731, 0.7636, 0.8415], ["Ga", 0.238, 0.6921, 0.6632], ["N", 0.9556, 0.6262, 0.8684], ["Ga", 0.1721, 0.2562, 0.712], ["O", 0.0829, 0.9499, 0.8558], ["B", 0.6367, 0.3308, 0.6886], ["O", 0.5488, 0.0161, 0.9625], ["O", 0.5312, 0.1999, 0.6759], ["Ga", 0.6419, 0.6819, 0.8971], ["Ga", 0.8239, 0.987, 0.9056], ["O", 0.1437, 0.818, 0.9641], ["O", 0.9885, 0.8104, 0.8085], ["Ga", 0.673, 0.9165, 0.8393], ["O", 0.1846, 0.3412, 0.9634], ["Ga", 0.0341, 0.4488, 0.7067], ["Ga", 0.3307, 0.2463, 0.8257], ["Ga", 0.9733, 0.8281, 0.9428], ["O", 0.4641, 0.6241, 0.9163], ["B", 0.0255, 0.644, 0.8959], ["O", 0.22, 0.9011, 0.7602], ["O", 0.7228, 0.65, 0.6936], ["Ga", 0.9551, 0.1581, 0.7861], ["Ga", 0.9634, 0.8561, 0.6587], ["O", 0.4453, 0.9247, 0.796], ["B", 0.2389, 0.4932, 0.7537], ["N", 0.647, 0.5001, 0.906], ["O", 0.0786, 0.6398, 0.8064], ["O", 0.8238, 0.6624, 0.9652], ["O", 0.6462, 0.8293, 0.9626], ["Ga", 0.7567, 0.5421, 0.8697], ["Ga", 0.4803, 0.779, 0.9408], ["N", 0.8734, 0.6821, 0.6381], ["O", 0.9825, 0.4665, 0.6316], ["Ga", 0.9986, 0.1999, 0.6532], ["O", 0.3172, 0.2416, 0.8664], ["Ga", 0.4306, 0.7535, 0.7843], ["O", 0.4893, 0.1556, 0.9031], ["O", 0.5761, 0.3737, 0.7112], ["N", 0.4806, 0.5098, 0.6359], ["O", 0.1351, 0.9262, 0.6814], ["O", 0.7037, 0.8239, 0.7245], ["Ga", 0.4837, 0.5813, 0.8353], ["B", 0.932, 0.594, 0.7318], ["Ga", 0.4154, 0.9747, 0.8342], ["O", 0.1904, 0.5392, 0.7315], ["O", 0.7049, 0.0614, 0.9208], ["N", 0.918, 0.3407, 0.8467], ["O", 0.7729, 0.3993, 0.6808], ["B", 0.5285, 0.1901, 0.6437], ["O", 0.5558, 0.7615, 0.8144], ["B", 0.5657, 0.7342, 0.7354], ["O", 0.6794, 0.8719, 0.8785], ["Ga", 0.3062, 0.9808, 0.6583], ["Ga", 0.3955, 0.0454, 0.7754], ["N", 0.3628, 0.1653, 0.636], ["Ga", 0.7172, 0.2524, 0.8482], ["Ga", 0.0553, 0.7515, 0.7772], ["O", 0.5119, 0.5007, 0.9653], ["O", 0.1418, 0.6177, 0.9018], ["O", 0.4271, 0.2337, 0.7674], ["N", 0.9683, 0.7304, 0.7395], ["Ga", 0.8492, 0.056, 0.7132], ["O", 0.4243, 0.8451, 0.9069], ["N", 0.0019, 0.239, 0.694], ["Ga", 0.0084, 0.4507, 0.813], ["O", 0.8144, 0.1569, 0.9654], ["O", 0.5027, 0.5915, 0.7366], ["B", 0.4351, 0.6079, 0.6498], ["O", 0.9741, 0.3344, 0.7832], ["Ga", 0.3481, 0.4679, 0.943], ["B", 0.6891, 0.0815, 0.951], ["O", 0.1737, 0.0454, 0.9209], ["N", 0.3118, 0.6539, 0.9609], ["O", 0.8827, 0.9083, 0.6913], ["N", 0.1389, 0.1632, 0.8027], ["N", 0.0677, 0.6051, 0.6837], ["O", 0.6536, 0.6347, 0.857], ["N", 0.5085, 0.0382, 0.6354], ["Ga", 0.4263, 0.205, 0.7265], ["O", 0.8972, 0.4616, 0.7329]]}, "definitions": "The barrier for holes is the channel's valence edge less the insulator's, and that for electrons is the insulator's conduction edge less the channel's. By our own rule, the glass's valence edge passes over one filled level for every 20 anions, which in oxides usually puts it 0.2 to 0.7 eV under the highest, and with nitrogen can put it further. Its conduction edge passes over up to as many empty levels that are spread over fewer than ten atoms.", "run_times": ["r²SCAN and HSE06 on the channel's crystal (8 atoms): 8 s on 16 vCPUs (Intel Xeon).", "melt, quench and vibrations of the glass with PET-MAD, 6 runs (130 atoms): 2,756 to 4,116 s each on 4 vCPUs (AMD EPYC).", "r²SCAN relaxation of the glass in the DFT code, 6 runs (130 atoms): 317 to 562 s each on 16 vCPUs (Intel Xeon).", "levels of the glass in the DFT code, once with HSE06 and twice with dielectric-dependent PBE0, 6 runs (130 atoms): 560 to 943 s each on 16 vCPUs (Intel Xeon).", "melt and quench of the insulator on the channel with PET-MAD, 10 runs (297 atoms): 691 to 2,737 s each on 16 vCPUs (AMD EPYC, Intel Xeon).", "r²SCAN relaxation of the stack in the DFT code, 10 runs (393 atoms): 170 to 499 s each on 16 vCPUs (Intel Xeon)."]}